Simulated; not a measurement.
{"formula": "Ti3MoMn4", "space_group": "P4/mmm", "property": "orbital make-up of the electronic states", "method": {"name": "r²SCAN, with Löwdin's projections of the states", "program": "our DFT code", "known_error": "In our tests on 61 crystals, our DFT code and VASP agreed within 0.05 eV on a centre and 1 point on a share nine times in ten, but another choice of orbitals often changes a share by 10 to 60% of itself, and typically moves a centre by 0.1 eV, or by 0.3 for an early metal's d and 0.7 for a metal's p."}, "notes": ["Our DFT code projects the states on free atoms' orbitals, made orthogonal by Löwdin's method, and our own script averages over energy, so counts and shares are approximate.", "A shell's centre is the mean energy of the middle 80% of its filled states, over all its element's atoms, and its marks are the means around their 10% and 90% points. Its count includes its share of the bonds, so a formally empty shell has one too.", "Energies are from the Fermi level, and states are counted down to −12 eV, or −17 for Ti 3d and Mo 4d. A shell may have gaps between its marks, so its centre is a mean and needn't be a level. Weight in a distant band can pull a mark far out, and the centre too.", "Densities of states are of both spins, and are converged to about 5%, except beside narrow peaks and in dips. Those at the Fermi level are averaged over about 0.1 eV, so beside a steep edge they take in its tail.", "The rest of the states lies in shells that aren't named, such as most elements' outer s, or in no orbital, as between the atoms. Most metals' empty p shells aren't projected on, so their neighbours' counts and shares take in part of that weight.", "The remaining notes are on the crystal's structure and ground state.", "r²SCAN can give a metal moments that are too large, or that the real one lacks, and can choose the wrong order."], "structure": {"cell": {"a": 2.978, "c": 11.999}, "sites": [["Ti", "1a", 0, 0, 0], ["Ti", "2g", 0, 0, 0.2531], ["Mo", "1b", 0, 0, 0.5], ["Mn", "2h", 0.5, 0.5, 0.1255], ["Mn", "2h", 0.5, 0.5, 0.3794]], "relaxed_in": "r²SCAN", "starting_structure": "a calculated one from the Alexandria database"}, "values": {"filled_shells": {"Ti 3d": {"electrons_per_atom": 2.9, "centre_eV": -1.85, "lower_mark_eV": -3.5, "upper_mark_eV": -0.5}, "Mo 4d": {"electrons_per_atom": 5.3, "centre_eV": -3.2, "lower_mark_eV": -4.7, "upper_mark_eV": -1.4}, "Mn 3d": {"electrons_per_atom": 5.9, "centre_eV": -1.86, "lower_mark_eV": -3.4, "upper_mark_eV": -0.6}}, "states_at_the_fermi_level_per_eV_per_atom": 0.49, "mean_states_per_eV_per_atom_in_ranges_from_the_fermi_level": {"−1.5 to 0 eV": 1.25, "−0.3 to 0 eV": 0.58, "0 to 0.3 eV": 0.47, "0 to 1.5 eV": 0.99}, "shares_at_the_fermi_level_percent": {"Mn 3d": 51, "Ti 3d": 26, "Mo 4d": 5, "the rest": 17}, "states_at_the_fermi_level_per_eV_per_atom_of_its_element": {"Ti 3d": 0.34, "Mo 4d": 0.19, "Mn 3d": 0.5}}, "ground_state": {"method": "r²SCAN", "program": "our DFT code", "energy_above_hull_meV_per_atom": 71, "magnetic_order": "antiferromagnetic"}, "notes_on_the_results": {"notes": ["Within 1.5 eV of the Fermi level the density of states, per eV and atom and averaged over about 0.1 eV, is highest (1.90) at −1.30 eV. Within 1.5 eV of the Fermi level it is lowest (0.45) at +0.15 eV."]}, "run_times": {"this_property": ["Our DFT code, r²SCAN single point with density of states (16 atoms, 432 k-points, 1,452-point k-mesh for the density of states, spin-polarised): 58 s on 16 vCPUs (AMD EPYC)."]}}